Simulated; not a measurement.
{"material": "Pm-3m FeRh(110) on P6₃/m Si₃N₄(11-20)", "family": "metals on semiconductors and insulators", "design": {"substrate": "Si3N4", "film": "FeRh", "fit": 1}, "method": "One abrupt interface between two stoichiometric slabs in vacuum, at 0 K, with the film strained to the substrate. Indices are on the axes of each space group's standard setting. Each crystal was relaxed beforehand in r²SCAN+rVV10 in VASP. The learned potential PET-MAD ranked its faces and endings, and with D3 chose the arrangement, and but for magnetic metals and some other magnets set the film's thinning and inner displacements and each slab's far face, which DFT holds as they are. r²SCAN+rVV10 in our DFT code (PAW, 480 eV, dipole correction) relaxed up to 6 Å on each side of the interface, and the same atoms of each slab alone, for up to three pairs of endings. The values are those of the pair with the highest work of separation less the cost of its two cuts, which is the potential's less what the bare slabs gain in DFT. Band edges are those of the unstrained bulk crystals in HSE06, plus any spin–orbit shift from r²SCAN in VASP, lined up by the atoms' potentials in each slab's middle, and followed to the interface along any field there.", "check_against_measurements": {"summary": "The barriers were compared with published measurements on 249 pairs, whatever face was measured and with a pair's two barriers related by its measured gap, and were 0.45 eV off for electrons and 0.53 for holes (root mean square), with the largest misses on wide gaps. Their differences between two substrates under one metal beat predicting none, though for electrons only narrowly without the gaps of over 5 eV, but those between two metals on one substrate didn't: they were 0.44 eV off against 0.38, though 70% of those measured at 0.2 eV or more had the right sign. The works were compared with those of 62 pairs, mostly from liquid drops on ceramics or glass and then raised by 28% (the median by which the solid metals' calculated surface energies exceed their liquids' measured surface tensions), and were 0.76 J/m² too high on average, most of all on nitrides, SiC and diamond, and their differences were worse than predicting none (1.04 against 0.54 J/m²). The dipole is unchecked. Where two metals' barriers were calculated to differ by 0.65 eV or more, the measured difference was typically a third of that, so a ranking of metals is the calculation's, and may not hold in real contacts. The 25 electron barriers that were calculated at 0.6 eV or less, with 1.5 eV or more for holes, were 0.5 eV too low on average. About a fifth of the library was added after this comparison: most of its magnets, ordered alloys and semimetals, every crystal of over 24 atoms, and those with Pr, Nd or a noble gas. Eleven electron barriers with those metals, seven of them Cr's, were then 0.77 eV off, or 0.43 without Cr on BN, which was 2.2 eV too low. Three more were stopped unfinished.", "properties": {"electron barrier": {"bar": "missed, with an error in a change of substrate of 0.63 eV, against a bar of 0.40 and 1.31 for predicting no change", "least_change_taken_as_resolved": "0.65 eV"}, "hole barrier": {"bar": "missed, with an error in a change of substrate of 0.80 eV, against a bar of 0.40 and 1.71 for predicting no change", "least_change_taken_as_resolved": "0.8 eV"}}, "failed": {"a barrier's change between two metals on one substrate": "an error of 0.44 eV, against a bar of 0.40 and 0.38 for predicting no change", "work of separation": "an error in a change of 1.04 J/m², against a bar of 0.45 and 0.54 for predicting no change"}}, "known_limit": "Against measurements of liquid metals on crystals with a gap, this method's works of separation did worse than predicting no change. They are those of ideal, clean faces, and can be many times the measured ones, above all on diamond, SiC and nitrides.", "warnings": ["r²SCAN often makes a magnetic metal's moments too large, as it may FeRh's.", "Nothing tests how far the two crystals would react in time, or whether this interface could be grown. Other faces, endings or oxygen contents can give very different values."], "caution": "Some of these results are doubtful; see the notes after them.", "substrate": {"formula": "Si3N4", "space_group": "P6_3/m", "lattice_lengths_A": [7.597, 7.597, 2.903], "face": "(11-20)", "cells_in_the_ending": 1, "outer_planes_before_relaxing": "N, Si₂N at 1.0 Å, N at 1.4 Å, SiN₂ at 2.4 Å (the cut goes through a plane of Si₂N₂, and leaves it partly filled, with N)", "on_the_relaxed_bare_face": "each element's outermost atom lies at a depth of 0.0 Å for N and 0.6 Å for Si", "hse06_gap_eV": 5.79, "r2scan_rvv10_gap_without_spin_orbit_coupling_eV": 4.97, "spin_orbit_coupling_included": false, "bare_ionisation_energy_eV": 10.05, "bare_electron_affinity_eV": 4.26}, "film": {"formula": "FeRh", "space_group": "Pm-3m", "lattice_lengths_A": [2.984, 2.984, 2.984], "face": "(110)", "cells_in_the_ending": 1, "outer_planes_before_relaxing": "FeRh, FeRh at 2.1 Å", "on_the_relaxed_bare_face": "each element's outermost atom lies at a depth of 0.0 Å for Fe and 0.2 Å for Rh", "note": "The lattice lengths are the unstrained crystal's, and the bare levels the strained film's.", "bare_work_function_eV": 4.83}, "fit": "3 cells of FeRh(110) on 1 of Si₃N₄(11-20), with [001] along [0001], in 38.2 Å² and 106 atoms; the film is strained by +3.9% and −2.7% in the plane and −0.7% along its normal", "values": {"electron_barrier_eV": 4.2, "hole_barrier_eV": 1.59, "work_of_separation_J_per_m2": 3.17, "shortest_distance_across_A": 1.72, "interface_dipole_eV": -3.63}, "standard_errors": {"electron_barrier_eV": 0.14, "hole_barrier_eV": 0.14, "interface_dipole_eV": 0.14}, "definitions": {"electron_barrier_eV": "The substrate's conduction edge less the Fermi level.", "hole_barrier_eV": "The Fermi level less the substrate's valence edge.", "work_of_separation_J_per_m2": "The energy to part the interface into two relaxed slabs, with the film still strained.", "shortest_distance_across_A": "The shortest distance between an atom of the substrate and one of the film.", "interface_dipole_eV": "How far joining raises the film's levels against the substrate's, from where a common vacuum level puts them.", "standard_errors": "Rough allowances for tied endings, a field in a slab, charge in r²SCAN's bands or a semimetal's gap on the k-mesh. They aren't statistical, and leave out the method's own error."}, "search": ["the learned potential PET-MAD, with D3's dispersion, relaxed 32 placings of 2 pairs of endings, and has a work of separation of 3.73 J/m² for this one", "Si₃N₄ ends, before relaxing and in one cell of its face, in N, Si₂N at 1.0 Å, N at 1.4 Å, SiN₂ at 2.4 Å (the cut goes through a plane of Si₂N₂, and leaves it partly filled, with N)", "FeRh ends, before relaxing and in one cell of its face, in FeRh, FeRh at 2.1 Å", "the potential has no spin, and was given V in place of Fe", "in the search, magnetic FeRh kept its bulk's structure throughout"], "other_endings": [], "bonding": "shortest distance across 1.72 Å (Fe–N, the film's atom first); contacts within 1.17 times their covalent radii and 0.7 Å of both atoms' shortest: Fe–N 7.9 per nm² at 1.72–2.14 Å, Rh–Si 7.9 per nm² at 2.35–2.38 Å, Fe–Si 7.9 per nm² at 2.64–2.70 Å", "magnetism": ["bulk FeRh is ferromagnetic, with 3.4 µB on Fe and 1.1 µB on Rh and 4.4 µB for each formula unit, which came lowest from 4 collinear starts in VASP's r²SCAN before it was relaxed, by 55 meV for each magnetic atom; longer and non-collinear orders weren't tried, and the real crystal's may differ", "in our DFT code's spheres, which differ from VASP's, its magnetic atoms nearest the interface have 2.7 to 3.2 µB on Fe, against 3.5 µB on Fe at the bare face; inside the slab they have 3.4 µB on Fe", "with spins started as in the bulk, the joined cell has 77.8 µB, and its parts 78.7"], "moments_of_the_structures_atoms_bohr_magnetons": [0.0, -0.0, 0.0, -0.0, 0.07, -0.0, 0.0, 0.0, -0.0, -0.0, -0.0, 0.0, -0.0, 0.0, 0.0, 0.0, -0.0, 0.0, -0.0, -0.0, -0.0, 0.0, 0.0, 0.0, -0.0, -0.0, 0.0, 0.0, -0.0, 0.0, -0.0, 0.0, 0.0, 0.0, -0.0, -0.0, 0.0, 0.0, 0.0, 0.0, 0.0, -0.0, 0.0, -0.0, 0.0, -0.0, -0.0, 0.0, 0.0, 0.0, -0.0, -0.0, -0.0, 0.0, -0.0, 0.0, -0.0, 0.0, 0.0, 0.0, 0.01, 0.01, -0.01, 0.01, 0.01, 0.05, -0.01, 0.03, -0.01, 0.05, 3.45, 1.02, 3.45, 1.07, 3.42, 1.08, 3.41, 1.1, 3.4, 1.1, 3.21, 0.5, 3.45, 1.01, 3.45, 1.08, 3.44, 1.08, 3.43, 1.1, 3.42, 1.02, 2.71, 1.07, 3.45, 1.01, 3.45, 1.08, 3.42, 1.09, 3.45, 1.1, 3.41, 1.02, 3.11, 0.66], "structure": {"cell_A": [[2.903, 0.0, 0.0], [0.0, 13.159, 0.0], [0.0, 0.0, 44.8]], "symbols": "N Si N Si N Si N N Si N N Si N Si Si N Si N N Si N N Si N N Si N Si Si N Si N N Si N N Si N N Si N Si Si N Si N N Si N N Si N N Si N Si Si N Si N N Si N N Si N Si N Si N Fe Rh Fe Rh Fe Rh Fe Rh Fe Rh Fe Rh Fe Rh Fe Rh Fe Rh Fe Rh Fe Rh Fe Rh Fe Rh Fe Rh Fe Rh Fe Rh Fe Rh Fe Rh", "substrate_atoms": 70, "positions_from_the_learned_potential_A": [[2.18, 8.69, 6.78], [0.72, 8.3, 7.36], [0.72, 6.36, 7.65], [2.18, 5.62, 8.06], [0.72, 2.19, 8.09], [2.18, 2.52, 8.76], [2.17, 4.36, 9.12], [0.72, 8.64, 9.2], [0.73, 10.05, 10.06], [2.18, 10.93, 10.26], [2.18, 2.01, 10.51], [0.73, 7.56, 10.5], [2.18, 6.65, 10.63], [2.18, 4.88, 10.73], [0.72, 1.58, 11.31], [0.72, 12.98, 11.54], [2.18, 12.09, 11.6], [0.73, 4.54, 11.57], [0.73, 8.87, 11.79], [2.18, 9.28, 12.75], [2.18, 10.97, 12.94], [0.73, 2.19, 12.94], [0.73, 3.91, 13.16], [2.18, 4.41, 13.97], [2.18, 8.55, 14.31], [0.73, 1.15, 14.32], [2.18, 0.2, 14.35], [2.18, 11.64, 14.54], [0.73, 8.1, 15.15], [0.73, 6.38, 15.34], [2.18, 5.43, 15.36], [0.73, 11.19, 15.37], [0.73, 2.17, 15.72], [2.18, 2.67, 16.53], [2.18, 4.39, 16.74], [0.73, 8.77, 16.74], [0.73, 10.49, 16.96], [2.18, 10.99, 17.76], [2.18, 1.97, 18.11], [0.73, 7.73, 18.12], [2.18, 6.78, 18.15], [2.18, 5.06, 18.33], [0.73, 1.52, 18.95], [0.73, 12.96, 19.13], [2.18, 12.01, 19.16], [0.73, 4.61, 19.17], [0.73, 8.75, 19.52], [2.18, 9.25, 20.33], [2.18, 10.96, 20.56], [0.73, 2.18, 20.55], [0.73, 3.89, 20.73], [2.18, 4.39, 21.52], [2.18, 8.55, 21.9], [0.73, 1.11, 21.91], [2.18, 0.18, 21.91], [2.18, 11.63, 22.17], [0.73, 8.12, 22.72], [0.73, 6.38, 22.89], [2.18, 5.42, 22.89], [0.73, 11.24, 23.04], [0.73, 2.02, 23.39], [2.18, 2.56, 24.18], [2.18, 4.3, 24.21], [0.73, 8.85, 24.3], [0.73, 10.57, 24.68], [2.18, 11.0, 25.54], [0.72, 7.72, 25.56], [2.17, 6.72, 25.45], [2.18, 4.96, 25.76], [2.18, 2.17, 25.86], [2.17, 4.66, 38.02], [0.72, 6.85, 38.02], [2.17, 6.85, 35.92], [0.72, 4.66, 35.92], [2.17, 4.66, 33.82], [0.72, 6.85, 33.82], [2.17, 6.85, 31.73], [0.72, 4.66, 31.73], [2.17, 4.66, 29.63], [0.72, 6.85, 29.63], [2.17, 6.85, 27.54], [0.72, 4.66, 27.54], [2.17, 0.27, 38.02], [0.72, 2.46, 38.02], [2.17, 2.46, 35.92], [0.72, 0.27, 35.92], [2.17, 0.27, 33.82], [0.72, 2.46, 33.82], [2.17, 2.46, 31.73], [0.72, 0.27, 31.73], [2.17, 0.27, 29.63], [0.72, 2.46, 29.63], [2.17, 2.46, 27.54], [0.72, 0.27, 27.54], [2.17, 9.04, 38.02], [0.72, 11.24, 38.02], [2.17, 11.24, 35.92], [0.72, 9.04, 35.92], [2.17, 9.04, 33.82], [0.72, 11.24, 33.82], [2.17, 11.24, 31.73], [0.72, 9.04, 31.73], [2.17, 9.04, 29.63], [0.72, 11.24, 29.63], [2.17, 11.24, 27.54], [0.72, 9.04, 27.54]], "relaxed_positions_A": [[2.18, 8.69, 6.78], [0.72, 8.3, 7.36], [0.72, 6.36, 7.65], [2.18, 5.62, 8.06], [0.72, 2.19, 8.09], [2.18, 2.52, 8.76], [2.17, 4.36, 9.12], [0.72, 8.64, 9.2], [0.73, 10.05, 10.06], [2.18, 10.93, 10.26], [2.18, 2.01, 10.51], [0.73, 7.56, 10.5], [2.18, 6.65, 10.63], [2.18, 4.88, 10.73], [0.72, 1.58, 11.31], [0.72, 12.98, 11.54], [2.18, 12.09, 11.6], [0.73, 4.54, 11.57], [0.73, 8.87, 11.79], [2.18, 9.28, 12.75], [2.18, 10.97, 12.94], [0.73, 2.19, 12.94], [0.73, 3.91, 13.16], [2.18, 4.41, 13.97], [2.18, 8.55, 14.31], [0.73, 1.15, 14.32], [2.18, 0.2, 14.35], [2.18, 11.64, 14.54], [0.73, 8.1, 15.15], [0.73, 6.38, 15.34], [2.18, 5.43, 15.36], [0.73, 11.19, 15.37], [0.73, 2.17, 15.72], [2.18, 2.67, 16.53], [2.18, 4.39, 16.74], [0.73, 8.77, 16.74], [0.73, 10.49, 16.96], [2.18, 10.99, 17.76], [2.18, 1.97, 18.11], [0.73, 7.73, 18.12], [2.18, 6.78, 18.15], [2.18, 5.06, 18.33], [0.73, 1.52, 18.95], [0.73, 12.96, 19.13], [2.18, 12.01, 19.16], [0.73, 4.61, 19.17], [0.73, 8.75, 19.52], [2.18, 9.25, 20.33], [2.18, 10.96, 20.53], [0.73, 2.2, 20.54], [0.73, 3.9, 20.76], [2.18, 4.41, 21.56], [2.18, 8.52, 21.89], [0.73, 1.15, 21.92], [2.18, 0.2, 21.9], [2.18, 11.65, 22.13], [0.73, 8.1, 22.75], [0.73, 6.37, 22.95], [2.18, 5.41, 22.97], [0.73, 11.21, 22.95], [0.73, 2.12, 23.34], [2.18, 2.57, 24.2], [2.18, 4.33, 24.33], [0.73, 8.83, 24.31], [0.73, 10.57, 24.57], [2.18, 11.04, 25.35], [0.73, 7.81, 25.68], [2.18, 6.78, 25.62], [2.18, 5.01, 25.9], [2.18, 1.92, 25.78], [2.18, 4.64, 38.13], [0.73, 6.83, 38.13], [2.18, 6.83, 36.04], [0.73, 4.64, 36.04], [2.18, 4.64, 33.94], [0.73, 6.83, 33.94], [2.18, 6.84, 31.87], [0.73, 4.62, 31.87], [2.18, 4.61, 29.81], [0.73, 6.8, 29.81], [2.18, 6.88, 27.76], [0.73, 4.56, 27.7], [2.18, 0.25, 38.13], [0.73, 2.44, 38.13], [2.18, 2.44, 36.04], [0.73, 0.25, 36.04], [2.18, 0.25, 33.94], [0.73, 2.44, 33.94], [2.18, 2.41, 31.8], [0.73, 0.23, 31.82], [2.18, 0.24, 29.65], [0.73, 2.45, 29.69], [2.18, 2.37, 27.44], [0.73, 0.17, 27.68], [2.18, 9.02, 38.13], [0.73, 11.22, 38.13], [2.18, 11.22, 36.04], [0.73, 9.02, 36.04], [2.18, 9.02, 33.94], [0.73, 11.22, 33.94], [2.18, 11.22, 31.77], [0.73, 9.04, 31.84], [2.18, 9.04, 29.74], [0.73, 11.22, 29.64], [2.18, 11.18, 27.25], [0.73, 9.06, 27.71]], "largest_force_eV_per_A": 0.041}, "notes_on_the_results": {"warnings": ["The slab of Si₃N₄ carries a field, by which its levels are put 0.91 eV higher at the interface than in its middle. The values are less sure for that.", "Alone, the slab of Si₃N₄ has states deep in its gap, as a face that isn't fully reconstructed does. Its bare levels, the dipole and the work may therefore be far from a real surface's, and so may the line-up where the crystals hardly bond.", "Real FeRh is ferromagnetic only above about 370 K, and an antiferromagnet below that (Barton et al., Sci. Rep. 7, 44397).", "The joined cell has rearranged, moving an atom of N in Si₃N₄ by 3.2 Å, and another search could end elsewhere.", "The crystals have begun to react or mix, and the values include that. These atoms have lost at least half of their shortest bonds to their own crystal, and are bonded to the other: 1 Si of Si₃N₄ (from N to Rh) and 1 N of Si₃N₄ (from Si to Fe)."]}, "run_times": ["structure search with the learned potential PET-MAD and D3 (106 atoms): 512 s on 16 vCPUs (AMD EPYC).", "r²SCAN+rVV10 potentials and edges of a bulk crystal in our DFT code (14 atoms): 7 s on 16 vCPUs (AMD EPYC).", "HSE06 band edges of a bulk crystal in our DFT code (14 atoms): 12 s on 16 vCPUs (AMD EPYC).", "r²SCAN+rVV10 relaxation of a slab in our DFT code, 3 runs (36 to 106 atoms): 138 to 1,804 s each on 16 vCPUs (AMD EPYC).", "r²SCAN+rVV10 single point of a slab in our DFT code (106 atoms): 484 s on 60 vCPUs (AMD EPYC).", "r²SCAN+rVV10 single point of a slab in our DFT code, 2 runs (36 to 70 atoms): 62 to 76 s each on 16 vCPUs (AMD EPYC)."]}